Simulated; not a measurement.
{"material": "NiGe on CdZnTe₂(001)", "family": "semiconductors under one contact", "design": {"semiconductor": "CdZnTe2", "face": "(001)", "contact": "NiGe"}, "name": "NiGe on CdZnTe₂(001)", "semiconductor": "CdZnTe2", "semiconductor_face": "(001)", "contact": "NiGe", "contact_structure": "MnP type", "contact_space_group": "Pnma", "spin": "none, so any magnetic order is left out", "terminating_element": null, "segregated_element": null, "method": "Periodic cells of alternating semiconductor and contact, each with two interfaces and its own orientation of the contact, which takes the strain. The learned potential PET-MAD chose each cell's endings and arrangement. Our DFT code then relaxed all but the semiconductor's middle in r²SCAN (PAW, 480 eV). A barrier joins r²SCAN's Fermi level to the bulk's HSE06 band edges through the electrostatic potential in that middle, with spin–orbit coupling in the valence edge. It and the interface energy are means of the cell's two interfaces. The interface energy is against the bulk semiconductor and the strained contact, whose strain energy is the learned potential's, at the chemical potentials given, which are in the middle of any range that is left free, and against the pure element for any added atoms. That with no reservoir has each cell at the potentials that favour it least, of those that the two crystals allow with the difference between the two mixed elements held as given. A relaxation has settled once its forces are under 0.12 eV/Å and the next step promises under 0.03 eV, or once they are under 0.35 eV/Å and two steps have gained under 0.03 eV.", "check_against_measurements": {"summary": "The calculated electron barriers were compared with 84 published values, for cleanly laid metals and a few silicides on 16 semiconductors, and their difference between two semiconductors under one contact was 0.42 eV off (root mean square), or 0.38 eV without two partly finished cases. Diamond, SiC, GaN and ZnO were then set aside, as their barriers had been 0.6 to 1.2 eV off in separate checks of changing the contact, and on the other eleven it was 0.30 eV off, against 0.58 eV for predicting none, with barriers that were 0.16 eV too low on average, and nearly 0.4 eV on ZnS, ZnTe and CdTe. The difference between two contacts on one III–V crystal was worse than predicting none, and so was that between two nitrides or other such compounds on Si or Ge. On Ge, counting a later comparison, six of the seven contacts that were calculated under 0.35 eV measure 0.49 to 0.60. The ordered alloys, InAs, GaSb, AlSb, AlP, BP, BAs, BeTe, CdSe, the polar faces of CdS, compound contacts on any of these but Si and Ge, hole barriers, interface energies and the effect of changing the face are unchecked.", "properties": {"electron barrier": {"bar": "missed, with an error in a change of 0.42 eV, against a bar of 0.40 and 1.50 for predicting no change, once two partly finished cases are counted", "least_change_taken_as_resolved": "0.45 eV"}}, "failed": {"a barrier's change between two contacts on one III–V crystal": "an error in a change of 0.22 eV, against a bar of 0.40 and 0.17 for predicting no change", "a barrier's change between two nitrides or other such compounds on Si or Ge": "an error in a change of 0.36 eV, against a bar of 0.40 and 0.26 for predicting no change"}}, "notes": ["every interface is clean and at 0 K; the search lets the outer 3 to 4 Å of each crystal mix, which for a reactive metal can take up most or all of the contact, as that may be only 11 Å thick", "the search is short and can miss the lowest arrangement, and the barriers have no image lowering or band bending", "the k-mesh is shifted to leave out the zone's centre, so states at a band's very edge aren't sampled; a negative barrier means that the Fermi level lies in the band, and its size is rough", "VASP supplied the band edges' small steps from the k-mesh to the true extrema, and the spin–orbit shift", "the two mixed elements' chemical potentials differ as the energies of formation of CdTe and ZnTe do, or as nearly as the contact allows", "CdZnTe₂ is an ordered crystal, which stands for the alloy with equal parts", "a parent compound's calculated gap is 0.2 to 0.4 eV too narrow, so this crystal's is probably narrower than the real alloy's"], "caution": "Some of these results are doubtful; see the notes after them.", "electron_barrier_eV": 0.72, "hole_barrier_eV": 0.75, "hse06_band_gap_eV": 1.48, "interface_energy_J_per_m2": 1.19, "interface_energy_with_no_reservoir_J_per_m2": 1.62, "values_are": "means over the cells", "cells_without_a_result": 0, "barrier_standard_error_eV": 0.09, "barrier_standard_error_is": "from the difference between a cell's two interfaces", "chemical_potentials_against_the_elements_eV": {"Cd": -0.56, "Zn": -0.56, "Te": -0.56, "Ni": -0.26, "Ge": -0.26}, "cells": [{"contact_face": "(100)", "contact_strains_percent": [4.4, -4.5], "area_angstrom2": 119.8, "formula": "Cd25Ge72Ni83Te55Zn23", "electron_barrier_eV": 0.66, "hole_barrier_eV": 0.82, "interface_energy_J_per_m2": 1.25, "rough_electron_barriers_at_the_semiconductors_upper_and_lower_faces_from_the_field_in_its_middle_eV": [0.84, 0.48], "k_mesh": [4, 2, 1], "largest_force_eV_per_angstrom": 0.04, "relaxation_settled": true, "thickest_mixed_layer_angstrom": 0.0, "contact_atoms": 155, "contact_atoms_over_3.6_angstrom_from_the_semiconductors": 116, "structure_from_the_learned_potential": {"lattice_angstrom": [[4.468, 8.936, 0.0], [-8.936, 8.936, 0.0], [-3.647, 1.423, 44.715]], "species": ["Ni", "Ni", "Ni", "Ni", "Ni", "Ni", "Ni", "Ni", "Ni", "Ni", "Ni", "Ni", "Ge", "Ge", "Ge", "Ge", "Ge", "Ge", "Ge", "Ge", "Ge", "Ge", "Ge", "Ge", "Ni", "Ni", "Ni", "Ni", "Ni", "Ni", "Ni", "Ni", "Ni", "Ni", "Ni", "Te", "Te", "Te", "Te", "Te", "Te", "Te", "Cd", "Cd", "Cd", "Cd", "Cd", "Cd", "Te", "Te", "Te", "Te", "Te", "Te", "Zn", "Zn", "Zn", "Zn", "Zn", "Zn", "Te", "Te", "Te", "Te", "Te", "Te", "Cd", "Cd", "Cd", "Cd", "Cd", "Cd", "Te", "Te", "Te", "Te", "Te", "Te", "Zn", "Zn", "Zn", "Zn", "Zn", "Zn", "Te", "Te", "Te", "Te", "Te", "Te", "Cd", "Cd", "Cd", "Cd", "Cd", "Cd", "Te", "Te", "Te", "Te", "Te", "Te", "Zn", "Zn", "Zn", "Zn", "Zn", "Zn", "Te", "Te", "Te", "Te", "Te", "Te", "Cd", "Cd", "Cd", "Cd", "Cd", "Cd", "Te", "Te", "Te", "Te", "Te", "Te", "Zn", "Zn", "Zn", "Cd", "Te", "Te", "Te", "Zn", "Te", "Te", "Te", "Zn", "Ni", "Ni", "Ni", "Ni", "Ni", "Ni", "Ni", "Ni", "Ni", "Ni", "Ni", "Ni", "Ge", "Ge", "Ge", "Ge", "Ge", "Ge", "Ge", "Ge", "Ge", "Ge", "Ge", "Ge", "Ni", "Ni", "Ni", "Ni", "Ni", "Ni", "Ni", "Ni", "Ni", "Ni", "Ni", "Ni", "Ge", "Ge", "Ge", "Ge", "Ge", "Ge", "Ge", "Ge", "Ge", "Ge", "Ge", "Ge", "Ni", "Ni", "Ni", "Ni", "Ni", "Ni", "Ni", "Ni", "Ni", "Ni", "Ni", "Ni", "Ge", "Ge", "Ge", "Ge", "Ge", "Ge", "Ge", "Ge", "Ge", "Ge", "Ge", "Ge", "Ni", "Ni", "Ni", "Ni", "Ni", "Ni", "Ni", "Ni", "Ni", "Ni", "Ni", "Ni", "Ge", "Ge", "Ge", "Ge", "Ge", "Ge", "Ge", "Ge", "Ge", "Ge", "Ge", "Ge", "Ni", "Ni", "Ni", "Ni", "Ni", "Ni", "Ni", "Ni", "Ni", "Ni", "Ni", "Ni", "Ge", "Ge", "Ge", "Ge", "Ge", "Ge", "Ge", "Ge", "Ge", "Ge", "Ge", "Ge"], "cartesian_positions_angstrom": [[-1.838, 2.873, -17.336], [-4.058, 11.639, -17.374], [-0.204, 11.582, -17.295], [-6.889, 11.501, -17.288], [-2.602, 14.921, -17.224], [1.092, 8.859, -17.227], [-0.374, 5.827, -17.214], [-5.371, 14.713, -17.22], [-5.609, 8.761, -17.183], [-3.179, 5.46, -17.198], [-1.652, 8.506, -17.17], [-8.365, 8.51, -17.12], [-2.276, 12.66, -16.342], [3.112, 9.72, -16.229], [-3.626, 9.672, -16.189], [0.066, 3.714, -16.19], [1.524, 6.759, -16.094], [-5.132, 6.75, -15.97], [-5.388, 12.685, -15.883], [-3.212, 3.577, -15.613], [-0.331, 9.825, -15.576], [-6.966, 9.809, -15.556], [-1.839, 6.593, -15.563], [-4.01, 15.636, -15.39], [-2.114, 14.329, -14.79], [-0.788, 11.974, -14.768], [1.661, 8.729, -14.713], [-5.96, 14.531, -14.732], [-7.254, 11.998, -14.736], [-1.292, 2.542, -14.689], [-2.198, 8.709, -14.656], [-4.967, 8.696, -14.552], [-3.73, 5.561, -14.533], [-8.898, 8.925, -14.511], [0.203, 5.441, -14.499], [-0.196, 7.734, -13.396], [-1.863, 4.568, -13.013], [-6.9, 8.693, -12.866], [-1.226, 13.37, -12.702], [2.022, 4.558, -12.693], [2.877, 9.169, -12.595], [-3.392, 8.964, -12.512], [-6.722, 10.986, -11.167], [-2.3, 11.214, -11.117], [-2.274, 6.746, -11.031], [-2.183, 15.526, -10.988], [-2.23, 2.528, -11.012], [2.283, 6.871, -10.964], [-0.03, 11.144, -9.365], [-4.528, 11.201, -9.338], [0.035, 2.27, -9.322], [-0.01, 6.724, -9.318], [-4.422, 15.606, -9.277], [-4.458, 6.659, -9.225], [-4.473, 4.408, -7.815], [-4.467, 8.959, -7.834], [-4.478, 13.38, -7.808], [0.006, 0.025, -7.837], [0.013, 4.485, -7.829], [0.004, 8.936, -7.828], [-2.234, 13.403, -6.376], [-6.702, 8.936, -6.376], [2.234, 4.468, -6.376], [2.234, 8.936, -6.376], [-2.234, 4.468, -6.376], [-2.234, 8.936, -6.376], [-2.234, 11.169, -4.653], [-6.702, 6.702, -4.653], [-6.702, 11.169, -4.653], [2.234, 6.702, -4.653], [-2.234, 2.234, -4.653], [-2.234, 6.702, -4.653], [0.0, 11.169, -2.929], [-4.468, 6.702, -2.929], [-4.468, 11.169, -2.929], [-4.468, 15.637, -2.929], [0.0, 2.234, -2.929], [0.0, 6.702, -2.929], [-4.468, 4.468, -1.464], [-4.468, 8.936, -1.464], [-4.468, 13.403, -1.464], [0.0, 0.0, -1.464], [0.0, 4.468, -1.464], [0.0, 8.936, -1.464], [-2.234, 13.403, 0.0], [-6.702, 8.936, 0.0], [2.234, 4.468, 0.0], [2.234, 8.936, 0.0], [-2.234, 4.468, 0.0], [-2.234, 8.936, 0.0], [-2.234, 11.169, 1.724], [-6.702, 6.702, 1.724], [-6.702, 11.169, 1.724], [2.234, 6.702, 1.724], [-2.234, 2.234, 1.724], [-2.234, 6.702, 1.724], [0.0, 11.169, 3.447], [-4.468, 6.702, 3.447], [-4.468, 11.169, 3.447], [-4.468, 15.637, 3.447], [0.0, 2.234, 3.447], [0.0, 6.702, 3.447], [-4.468, 4.468, 4.912], [-4.468, 8.936, 4.912], [-4.468, 13.403, 4.912], [0.0, 0.0, 4.912], [0.0, 4.468, 4.912], [0.0, 8.936, 4.912], [-2.234, 13.403, 6.376], [-6.702, 8.936, 6.376], [2.234, 4.468, 6.376], [2.234, 8.936, 6.376], [-2.234, 4.468, 6.376], [-2.234, 8.936, 6.376], [-2.316, 11.172, 8.124], [-6.662, 6.722, 8.073], [-6.63, 11.181, 8.151], [2.358, 6.702, 8.084], [-2.202, 2.254, 8.099], [-2.333, 6.701, 8.094], [0.024, 6.312, 9.657], [-4.393, 15.688, 9.777], [-4.512, 6.311, 9.798], [0.007, 2.405, 9.842], [-0.04, 11.03, 9.858], [-4.419, 11.156, 10.056], [-4.511, 8.666, 10.717], [0.044, 8.58, 10.755], [-0.078, 0.108, 10.969], [0.113, 4.393, 11.933], [-2.18, 8.448, 12.372], [-5.937, 14.094, 12.398], [-6.772, 8.902, 12.479], [-0.456, 11.165, 12.475], [2.119, 8.9, 12.504], [-2.403, 13.99, 12.804], [-2.892, 4.85, 12.925], [-4.033, 11.055, 12.971], [3.112, 7.072, 14.111], [-4.423, 13.188, 14.161], [0.306, 0.674, 14.199], [-0.474, 12.844, 14.173], [-1.947, 10.111, 14.185], [-3.373, 7.023, 14.205], [1.719, 4.126, 14.22], [-2.843, 16.125, 14.246], [0.865, 10.228, 14.318], [-5.938, 10.304, 14.338], [-0.784, 7.501, 14.348], [-0.799, 4.902, 14.369], [-0.049, 2.842, 15.035], [1.127, 6.237, 15.05], [-3.976, 9.165, 15.102], [-5.348, 6.118, 15.084], [-2.468, 12.127, 15.174], [2.775, 9.083, 15.282], [-4.353, 15.098, 15.701], [1.0, 12.095, 15.753], [-5.791, 12.119, 15.783], [-0.566, 9.229, 15.848], [-7.207, 8.984, 15.869], [-2.038, 6.164, 15.889], [1.139, 4.281, 16.737], [-4.007, 7.268, 16.774], [2.598, 7.189, 16.768], [-1.525, 3.954, 16.768], [-1.032, 13.279, 16.767], [-2.57, 10.246, 16.789], [-0.261, 1.285, 16.83], [-6.811, 6.852, 16.821], [-3.844, 13.033, 16.814], [-5.321, 9.999, 16.869], [-0.108, 7.086, 16.887], [1.399, 9.999, 16.906], [-5.839, 14.068, 17.836], [-4.351, 17.017, 17.857], [-0.598, 11.157, 17.851], [-7.294, 11.144, 17.881], [-3.544, 5.129, 17.844], [-2.094, 8.174, 17.891], [-0.21, 5.16, 18.427], [1.283, 8.138, 18.476], [-3.947, 11.146, 18.433], [-1.673, 2.199, 18.455], [-2.446, 14.06, 18.462], [-5.447, 8.111, 18.407], [1.761, 4.03, 19.48], [3.226, 6.966, 19.466], [-1.97, 10.026, 19.459], [0.265, 1.023, 19.459], [-0.475, 12.958, 19.466], [-3.457, 6.978, 19.449], [-0.678, 7.256, 19.512], [0.826, 10.272, 19.502], [-4.416, 13.233, 19.501], [-2.144, 4.301, 19.508], [-2.913, 16.186, 19.493], [-5.877, 10.233, 19.498], [1.282, 6.117, 20.541], [2.792, 9.098, 20.52], [-2.433, 12.105, 20.538], [-0.18, 3.148, 20.528], [-5.402, 6.136, 20.511], [-3.911, 9.102, 20.499], [-2.051, 6.132, 21.113], [-0.57, 9.12, 21.091], [-5.774, 12.07, 21.118], [0.936, 12.097, 21.114], [-4.291, 15.058, 21.116], [-7.258, 9.097, 21.097], [1.189, 4.269, 22.152], [2.671, 7.268, 22.127], [-2.555, 10.241, 22.123], [-0.291, 1.309, 22.119], [-1.04, 13.25, 22.128], [-4.015, 7.268, 22.115], [-0.112, 7.019, 22.173], [1.375, 9.975, 22.153], [-3.841, 12.955, 22.185], [-1.585, 4.027, 22.177], [-6.804, 6.991, 22.159], [-5.318, 9.956, 22.164], [-5.811, 14.105, 23.202], [-4.306, 17.062, 23.164], [-0.61, 11.122, 23.163], [-7.291, 11.091, 23.216], [-3.557, 5.165, 23.193], [-2.081, 8.145, 23.19], [-0.216, 5.184, 23.785], [1.267, 8.147, 23.77], [-3.976, 11.103, 23.78], [-1.705, 2.173, 23.755], [-2.452, 14.108, 23.777], [-5.41, 8.103, 23.768], [1.734, 4.04, 24.781], [3.235, 7.042, 24.786], [-1.99, 9.993, 24.786], [0.269, 0.965, 24.805], [-0.481, 12.948, 24.77], [-3.436, 6.998, 24.803], [-0.671, 7.297, 24.848], [0.806, 10.262, 24.801], [-4.391, 13.248, 24.828], [-2.147, 4.296, 24.833], [-2.901, 16.23, 24.837], [-5.905, 10.149, 24.85], [1.308, 6.166, 25.902], [2.755, 9.143, 25.861], [-2.434, 12.091, 25.833], [-0.21, 3.073, 25.807], [-5.39, 6.138, 25.84], [-3.902, 9.089, 25.889], [-2.012, 6.159, 26.47], [-0.574, 9.194, 26.429], [-5.743, 12.007, 26.364], [0.932, 12.052, 26.409], [-4.324, 15.121, 26.439], [-7.283, 9.052, 26.52]]}, "structure_relaxed_in_r2scan": {"lattice_angstrom": [[4.468, 8.936, 0.0], [-8.936, 8.936, 0.0], [-3.644, 1.427, 44.764]], "species": ["Ni", "Ni", "Ni", "Ni", "Ni", "Ni", "Ni", "Ni", "Ni", "Ni", "Ni", "Ni", "Ge", "Ge", "Ge", "Ge", "Ge", "Ge", "Ge", "Ge", "Ge", "Ge", "Ge", "Ge", "Ni", "Ni", "Ni", "Ni", "Ni", "Ni", "Ni", "Ni", "Ni", "Ni", "Ni", "Te", "Te", "Te", "Te", "Te", "Te", "Te", "Cd", "Cd", "Cd", "Cd", "Cd", "Cd", "Te", "Te", "Te", "Te", "Te", "Te", "Zn", "Zn", "Zn", "Zn", "Zn", "Zn", "Te", "Te", "Te", "Te", "Te", "Te", "Cd", "Cd", "Cd", "Cd", "Cd", "Cd", "Te", "Te", "Te", "Te", "Te", "Te", "Zn", "Zn", "Zn", "Zn", "Zn", "Zn", "Te", "Te", "Te", "Te", "Te", "Te", "Cd", "Cd", "Cd", "Cd", "Cd", "Cd", "Te", "Te", "Te", "Te", "Te", "Te", "Zn", "Zn", "Zn", "Zn", "Zn", "Zn", "Te", "Te", "Te", "Te", "Te", "Te", "Cd", "Cd", "Cd", "Cd", "Cd", "Cd", "Te", "Te", "Te", "Te", "Te", "Te", "Zn", "Zn", "Zn", "Cd", "Te", "Te", "Te", "Zn", "Te", "Te", "Te", "Zn", "Ni", "Ni", "Ni", "Ni", "Ni", "Ni", "Ni", "Ni", "Ni", "Ni", "Ni", "Ni", "Ge", "Ge", "Ge", "Ge", "Ge", "Ge", "Ge", "Ge", "Ge", "Ge", "Ge", "Ge", "Ni", "Ni", "Ni", "Ni", "Ni", "Ni", "Ni", "Ni", "Ni", "Ni", "Ni", "Ni", "Ge", "Ge", "Ge", "Ge", "Ge", "Ge", "Ge", "Ge", "Ge", "Ge", "Ge", "Ge", "Ni", "Ni", "Ni", "Ni", "Ni", "Ni", "Ni", "Ni", "Ni", "Ni", "Ni", "Ni", "Ge", "Ge", "Ge", "Ge", "Ge", "Ge", "Ge", "Ge", "Ge", "Ge", "Ge", "Ge", "Ni", "Ni", "Ni", "Ni", "Ni", "Ni", "Ni", "Ni", "Ni", "Ni", "Ni", "Ni", "Ge", "Ge", "Ge", "Ge", "Ge", "Ge", "Ge", "Ge", "Ge", "Ge", "Ge", "Ge", "Ni", "Ni", "Ni", "Ni", "Ni", "Ni", "Ni", "Ni", "Ni", "Ni", "Ni", "Ni", "Ge", "Ge", "Ge", "Ge", "Ge", "Ge", "Ge", "Ge", "Ge", "Ge", "Ge", "Ge"], "cartesian_positions_angstrom": [[-1.863, 2.896, -17.334], [-4.093, 11.567, -17.404], [-0.209, 11.565, -17.317], [-6.872, 11.496, -17.322], [-2.624, 14.903, -17.234], [1.082, 8.886, -17.228], [-0.398, 5.819, -17.197], [-5.368, 14.732, -17.232], [-5.616, 8.791, -17.196], [-3.182, 5.406, -17.207], [-1.63, 8.504, -17.191], [-8.349, 8.529, -17.112], [-2.345, 12.63, -16.334], [3.108, 9.73, -16.235], [-3.601, 9.629, -16.214], [0.066, 3.708, -16.197], [1.526, 6.758, -16.126], [-5.143, 6.754, -15.995], [-5.362, 12.674, -15.888], [-3.234, 3.521, -15.579], [-0.316, 9.824, -15.55], [-6.958, 9.832, -15.543], [-1.892, 6.591, -15.565], [-4.011, 15.648, -15.38], [-2.128, 14.325, -14.806], [-0.829, 11.955, -14.778], [1.679, 8.71, -14.708], [-5.959, 14.532, -14.766], [-7.251, 12.022, -14.748], [-1.279, 2.541, -14.686], [-2.179, 8.715, -14.667], [-4.96, 8.677, -14.569], [-3.769, 5.533, -14.544], [-8.902, 8.919, -14.512], [0.226, 5.45, -14.51], [-0.181, 7.719, -13.401], [-1.859, 4.595, -13.021], [-6.898, 8.707, -12.856], [-1.182, 13.408, -12.739], [2.035, 4.6, -12.702], [2.887, 9.159, -12.586], [-3.395, 9.022, -12.534], [-6.712, 11.024, -11.186], [-2.278, 11.232, -11.143], [-2.27, 6.8, -11.036], [-2.203, 15.54, -10.981], [-2.23, 2.534, -11.019], [2.262, 6.89, -10.942], [-0.027, 11.15, -9.365], [-4.516, 11.213, -9.342], [0.038, 2.272, -9.324], [-0.021, 6.716, -9.284], [-4.433, 15.599, -9.261], [-4.455, 6.656, -9.231], [-4.473, 4.409, -7.82], [-4.467, 8.965, -7.85], [-4.48, 13.374, -7.807], [0.004, 0.028, -7.848], [0.012, 4.473, -7.828], [0.002, 8.941, -7.829], [-2.234, 13.403, -6.376], [-6.702, 8.936, -6.376], [2.234, 4.468, -6.376], [2.234, 8.936, -6.376], [-2.234, 4.468, -6.376], [-2.234, 8.936, -6.376], [-2.234, 11.169, -4.653], [-6.702, 6.702, -4.653], [-6.702, 11.169, -4.653], [2.234, 6.702, -4.653], [-2.234, 2.234, -4.653], [-2.234, 6.702, -4.653], [0.0, 11.169, -2.929], [-4.468, 6.702, -2.929], [-4.468, 11.169, -2.929], [-4.468, 15.637, -2.929], [0.0, 2.234, -2.929], [0.0, 6.702, -2.929], [-4.468, 4.468, -1.464], [-4.468, 8.936, -1.464], [-4.468, 13.403, -1.464], [0.0, 0.0, -1.464], [0.0, 4.468, -1.464], [0.0, 8.936, -1.464], [-2.234, 13.403, 0.0], [-6.702, 8.936, 0.0], [2.234, 4.468, 0.0], [2.234, 8.936, 0.0], [-2.234, 4.468, 0.0], [-2.234, 8.936, 0.0], [-2.234, 11.169, 1.724], [-6.702, 6.702, 1.724], [-6.702, 11.169, 1.724], [2.234, 6.702, 1.724], [-2.234, 2.234, 1.724], [-2.234, 6.702, 1.724], [0.0, 11.169, 3.447], [-4.468, 6.702, 3.447], [-4.468, 11.169, 3.447], [-4.468, 15.637, 3.447], [0.0, 2.234, 3.447], [0.0, 6.702, 3.447], [-4.468, 4.468, 4.912], [-4.468, 8.936, 4.912], [-4.468, 13.403, 4.912], [0.0, 0.0, 4.912], [0.0, 4.468, 4.912], [0.0, 8.936, 4.912], [-2.234, 13.403, 6.376], [-6.702, 8.936, 6.376], [2.234, 4.468, 6.376], [2.234, 8.936, 6.376], [-2.234, 4.468, 6.376], [-2.234, 8.936, 6.376], [-2.33, 11.167, 8.131], [-6.66, 6.73, 8.067], [-6.657, 11.174, 8.148], [2.349, 6.704, 8.089], [-2.212, 2.248, 8.105], [-2.331, 6.706, 8.091], [0.014, 6.302, 9.65], [-4.393, 15.696, 9.766], [-4.512, 6.285, 9.766], [-0.006, 2.403, 9.843], [-0.049, 11.022, 9.853], [-4.441, 11.129, 10.031], [-4.543, 8.632, 10.687], [0.047, 8.569, 10.754], [-0.068, 0.102, 10.979], [0.095, 4.393, 11.952], [-2.208, 8.454, 12.37], [-5.945, 14.076, 12.387], [-6.746, 8.935, 12.482], [-0.397, 11.174, 12.474], [2.104, 8.936, 12.492], [-2.395, 13.954, 12.802], [-2.947, 4.882, 12.929], [-3.994, 11.055, 12.94], [3.093, 7.073, 14.087], [-4.428, 13.182, 14.13], [0.346, 0.707, 14.198], [-0.487, 12.829, 14.183], [-1.916, 10.117, 14.174], [-3.393, 7.059, 14.185], [1.716, 4.102, 14.211], [-2.85, 16.124, 14.209], [0.89, 10.236, 14.326], [-5.921, 10.343, 14.338], [-0.799, 7.509, 14.333], [-0.803, 4.923, 14.336], [-0.08, 2.869, 15.054], [1.122, 6.234, 15.013], [-3.968, 9.186, 15.078], [-5.353, 6.135, 15.048], [-2.47, 12.111, 15.18], [2.798, 9.08, 15.255], [-4.359, 15.115, 15.682], [1.002, 12.105, 15.758], [-5.782, 12.139, 15.803], [-0.549, 9.24, 15.843], [-7.196, 8.973, 15.856], [-2.052, 6.164, 15.851], [1.149, 4.283, 16.732], [-4.012, 7.264, 16.761], [2.579, 7.189, 16.76], [-1.52, 3.967, 16.778], [-1.029, 13.296, 16.756], [-2.574, 10.241, 16.79], [-0.264, 1.279, 16.818], [-6.804, 6.845, 16.811], [-3.834, 13.051, 16.806], [-5.312, 9.995, 16.854], [-0.109, 7.067, 16.856], [1.422, 10.012, 16.885], [-5.848, 14.075, 17.835], [-4.36, 17.013, 17.846], [-0.606, 11.158, 17.839], [-7.304, 11.134, 17.862], [-3.55, 5.149, 17.841], [-2.1, 8.165, 17.871], [-0.194, 5.154, 18.433], [1.273, 8.14, 18.467], [-3.953, 11.147, 18.436], [-1.666, 2.192, 18.463], [-2.447, 14.067, 18.47], [-5.449, 8.111, 18.408], [1.777, 4.012, 19.501], [3.237, 6.97, 19.475], [-1.962, 10.018, 19.464], [0.285, 1.019, 19.486], [-0.466, 12.955, 19.46], [-3.438, 6.993, 19.471], [-0.686, 7.258, 19.504], [0.814, 10.275, 19.497], [-4.423, 13.238, 19.507], [-2.149, 4.304, 19.497], [-2.927, 16.193, 19.498], [-5.894, 10.239, 19.489], [1.284, 6.118, 20.531], [2.793, 9.1, 20.516], [-2.434, 12.103, 20.531], [-0.17, 3.143, 20.534], [-5.397, 6.141, 20.509], [-3.914, 9.112, 20.501], [-2.039, 6.136, 21.131], [-0.565, 9.118, 21.102], [-5.765, 12.072, 21.145], [0.946, 12.1, 21.118], [-4.288, 15.061, 21.134], [-7.244, 9.1, 21.123], [1.184, 4.27, 22.171], [2.657, 7.27, 22.136], [-2.56, 10.24, 22.14], [-0.295, 1.295, 22.132], [-1.044, 13.24, 22.134], [-4.025, 7.265, 22.123], [-0.097, 7.02, 22.18], [1.381, 9.973, 22.161], [-3.831, 12.956, 22.19], [-1.573, 4.031, 22.18], [-6.797, 6.992, 22.175], [-5.307, 9.961, 22.18], [-5.816, 14.112, 23.205], [-4.314, 17.048, 23.167], [-0.611, 11.12, 23.16], [-7.292, 11.088, 23.232], [-3.558, 5.167, 23.185], [-2.087, 8.136, 23.185], [-0.214, 5.189, 23.805], [1.267, 8.145, 23.804], [-3.971, 11.103, 23.807], [-1.707, 2.173, 23.771], [-2.447, 14.101, 23.796], [-5.403, 8.089, 23.801], [1.747, 4.055, 24.798], [3.244, 7.043, 24.824], [-1.973, 9.988, 24.808], [0.275, 0.944, 24.816], [-0.458, 12.951, 24.784], [-3.415, 6.99, 24.834], [-0.688, 7.3, 24.86], [0.792, 10.268, 24.805], [-4.406, 13.252, 24.834], [-2.162, 4.304, 24.837], [-2.919, 16.221, 24.858], [-5.902, 10.136, 24.872], [1.3, 6.154, 25.95], [2.753, 9.152, 25.898], [-2.417, 12.101, 25.848], [-0.212, 3.07, 25.794], [-5.384, 6.142, 25.856], [-3.885, 9.085, 25.915], [-1.996, 6.16, 26.515], [-0.561, 9.218, 26.469], [-5.74, 12.007, 26.393], [0.933, 12.065, 26.449], [-4.336, 15.108, 26.487], [-7.276, 9.032, 26.558]]}}, {"contact_face": "(001)", "contact_strains_percent": [-3.5, -5.9], "area_angstrom2": 99.8, "formula": "Cd20Ge48Ni60Te47Zn19", "electron_barrier_eV": 0.94, "hole_barrier_eV": 0.53, "interface_energy_J_per_m2": 1.23, "rough_electron_barriers_at_the_semiconductors_upper_and_lower_faces_from_the_field_in_its_middle_eV": [1.08, 0.8], "depth_of_the_deepest_atom_whose_bonding_differs_from_the_bulks_angstrom": 3.5, "k_mesh": [4, 4, 1], "largest_force_eV_per_angstrom": 0.054, "relaxation_settled": true, "thickest_mixed_layer_angstrom": 0.0, "contact_atoms": 108, "contact_atoms_over_3.6_angstrom_from_the_semiconductors": 73, "structure_from_the_learned_potential": {"lattice_angstrom": [[4.468, 8.936, 0.0], [-8.936, 4.468, 0.0], [0.526, -1.568, 41.574]], "species": ["Ni", "Ni", "Ni", "Ni", "Ni", "Ni", "Ge", "Ge", "Ge", "Ge", "Ge", "Ge", "Ge", "Ge", "Ge", "Ge", "Ge", "Ge", "Ni", "Ni", "Ni", "Ni", "Ni", "Ni", "Ni", "Ni", "Ni", "Ni", "Ni", "Ni", "Te", "Te", "Te", "Te", "Te", "Cd", "Te", "Cd", "Cd", "Cd", "Cd", "Te", "Te", "Te", "Te", "Te", "Zn", "Zn", "Zn", "Zn", "Zn", "Te", "Te", "Te", "Te", "Te", "Cd", "Cd", "Cd", "Cd", "Cd", "Te", "Te", "Te", "Te", "Te", "Zn", "Zn", "Zn", "Zn", "Zn", "Te", "Te", "Te", "Te", "Te", "Cd", "Cd", "Cd", "Cd", "Cd", "Te", "Te", "Te", "Te", "Te", "Zn", "Zn", "Zn", "Zn", "Zn", "Te", "Te", "Te", "Te", "Te", "Cd", "Cd", "Cd", "Cd", "Cd", "Te", "Te", "Te", "Te", "Te", "Zn", "Zn", "Zn", "Te", "Te", "Zn", "Te", "Te", "Te", "Te", "Ni", "Ni", "Ni", "Ni", "Ni", "Ni", "Ni", "Ni", "Ni", "Ni", "Ni", "Ni", "Ge", "Ge", "Ge", "Ge", "Ge", "Ge", "Ge", "Ge", "Ge", "Ge", "Ge", "Ge", "Ni", "Ni", "Ni", "Ni", "Ni", "Ni", "Ni", "Ni", "Ni", "Ni", "Ni", "Ni", "Ge", "Ge", "Ge", "Ge", "Ge", "Ge", "Ge", "Ge", "Ge", "Ge", "Ge", "Ge", "Ni", "Ni", "Ni", "Ni", "Ni", "Ni", "Ni", "Ni", "Ni", "Ni", "Ni", "Ni", "Ge", "Ge", "Ge", "Ge", "Ge", "Ge", "Ge", "Ge", "Ge", "Ge", "Ge", "Ge", "Ni", "Ni", "Ni", "Ni", "Ni", "Ni"], "cartesian_positions_angstrom": [[-3.142, 10.794, -17.586], [1.334, 8.539, -17.533], [-0.121, 5.586, -17.439], [-4.628, 7.801, -17.436], [-6.127, 4.782, -17.399], [-1.66, 2.527, -17.402], [-6.565, 6.908, -16.369], [-3.667, 12.854, -16.45], [0.764, 10.623, -16.467], [-0.614, 7.669, -16.454], [-2.023, 4.644, -16.374], [-4.993, 9.887, -16.331], [2.659, 7.878, -15.745], [-1.95, 10.127, -15.746], [-0.384, 1.909, -15.445], [-3.438, 7.27, -15.436], [-4.884, 4.132, -15.415], [1.046, 5.052, -15.38], [2.044, 9.893, -14.662], [-2.434, 12.123, -14.62], [-5.344, 6.263, -14.467], [0.747, 7.335, -14.511], [-0.878, 3.964, -14.37], [-1.567, 8.274, -14.435], [-3.748, 9.48, -14.328], [-3.062, 5.217, -14.347], [1.409, 2.949, -14.275], [-0.284, 10.844, -14.341], [2.932, 6.101, -14.299], [4.275, 8.726, -14.289], [-1.043, 6.17, -13.094], [-2.905, 3.012, -13.09], [-7.062, 5.124, -12.971], [-5.686, 8.526, -12.828], [2.271, 8.412, -12.573], [-3.992, 11.406, -12.341], [-1.735, 9.7, -12.391], [0.198, 3.144, -12.026], [2.209, 5.978, -10.76], [-2.295, 7.242, -10.672], [-2.405, 1.8, -10.464], [-4.321, 11.121, -9.411], [0.121, 2.272, -9.334], [-4.688, 6.686, -9.44], [-0.332, 11.18, -9.274], [0.034, 6.714, -9.166], [-4.438, 4.503, -7.907], [-4.447, 8.814, -7.901], [0.014, -0.114, -7.857], [-0.025, 4.453, -7.775], [0.012, 9.063, -7.782], [-6.702, 4.468, -6.376], [2.234, 4.468, -6.376], [2.234, 8.936, -6.376], [-2.234, 4.468, -6.376], [-2.234, 8.936, -6.376], [-2.234, 11.169, -4.653], [-6.702, 6.702, -4.653], [2.234, 6.702, -4.653], [-2.234, 2.234, -4.653], [-2.234, 6.702, -4.653], [0.0, 11.169, -2.929], [-4.468, 6.702, -2.929], [-4.468, 11.169, -2.929], [0.0, 2.234, -2.929], [0.0, 6.702, -2.929], [-4.468, 4.468, -1.464], [-4.468, 8.936, -1.464], [0.0, 0.0, -1.464], [0.0, 4.468, -1.464], [0.0, 8.936, -1.464], [-6.702, 4.468, 0.0], [2.234, 4.468, 0.0], [2.234, 8.936, 0.0], [-2.234, 4.468, 0.0], [-2.234, 8.936, 0.0], [-2.234, 11.169, 1.724], [-6.702, 6.702, 1.724], [2.234, 6.702, 1.724], [-2.234, 2.234, 1.724], [-2.234, 6.702, 1.724], [0.0, 11.169, 3.447], [-4.468, 6.702, 3.447], [-4.468, 11.169, 3.447], [0.0, 2.234, 3.447], [0.0, 6.702, 3.447], [-4.468, 4.468, 4.912], [-4.468, 8.936, 4.912], [0.0, 0.0, 4.912], [0.0, 4.468, 4.912], [0.0, 8.936, 4.912], [-6.702, 4.468, 6.376], [2.234, 4.468, 6.376], [2.234, 8.936, 6.376], [-2.234, 4.468, 6.376], [-2.234, 8.936, 6.376], [-2.261, 11.179, 8.076], [-6.625, 6.736, 8.107], [2.215, 6.708, 8.105], [-2.184, 2.233, 8.115], [-2.258, 6.713, 8.185], [-4.448, 10.853, 9.791], [0.026, 6.36, 9.84], [0.05, 2.298, 9.804], [-4.517, 6.502, 9.91], [-0.022, 11.208, 9.901], [-8.591, 4.338, 10.358], [-0.29, 8.745, 10.507], [-4.718, 7.766, 12.181], [-2.025, 1.388, 12.634], [-6.968, 3.985, 12.702], [-4.442, 2.711, 12.642], [-2.837, 5.395, 13.002], [1.442, 3.247, 13.05], [-1.366, 8.748, 13.002], [3.06, 6.524, 13.099], [-3.349, 7.628, 14.227], [-1.743, 10.886, 14.29], [-4.9, 4.556, 14.309], [-0.462, 2.309, 14.41], [1.131, 5.427, 14.35], [2.705, 8.591, 14.441], [-5.542, 8.783, 14.344], [0.511, 9.796, 14.444], [-2.741, 3.322, 14.481], [-1.092, 6.598, 14.46], [-3.996, 11.966, 14.581], [-7.159, 5.672, 14.628], [-3.612, 9.738, 15.389], [-0.763, 4.454, 15.421], [0.845, 7.53, 15.421], [-5.144, 6.672, 15.437], [-6.51, 3.702, 15.776], [-2.11, 1.474, 15.809], [-0.798, 10.201, 16.397], [-3.827, 4.18, 16.41], [2.21, 4.908, 16.356], [-2.352, 7.178, 16.36], [0.571, 2.009, 16.498], [3.617, 7.954, 16.494], [-0.4, 8.074, 17.412], [-6.34, 7.286, 17.436], [-4.828, 10.308, 17.426], [-1.879, 5.08, 17.445], [-7.821, 4.388, 17.539], [-3.358, 2.15, 17.605], [-4.096, 6.215, 17.669], [0.409, 4.066, 17.69], [-5.564, 3.211, 17.89], [-1.128, 0.98, 17.927], [-2.616, 9.195, 17.612], [1.816, 6.887, 17.652], [-6.045, 5.362, 18.799], [-1.551, 3.153, 18.803], [-3.117, 11.264, 18.749], [1.323, 8.997, 18.75], [-4.575, 8.313, 18.69], [-0.165, 6.117, 18.729], [-7.302, 7.788, 19.6], [-2.827, 5.558, 19.606], [-8.706, 4.824, 19.722], [-4.239, 2.603, 19.753], [-5.842, 10.815, 19.589], [-1.418, 8.584, 19.591], [-0.338, 2.464, 20.705], [-4.799, 4.728, 20.698], [2.673, 8.492, 20.617], [-1.793, 10.731, 20.621], [1.129, 5.407, 20.578], [-3.363, 7.61, 20.605], [-7.019, 5.867, 20.991], [-2.539, 3.647, 21.02], [-4.085, 11.725, 20.937], [0.368, 9.472, 20.943], [-5.545, 8.82, 20.883], [-1.078, 6.599, 20.925], [-5.092, 6.74, 22.013], [-0.57, 4.488, 21.987], [-6.58, 3.736, 21.978], [-2.125, 1.495, 21.987], [-3.52, 9.626, 21.837], [0.963, 7.392, 21.867], [0.642, 2.007, 22.909], [-3.875, 4.238, 22.886], [3.636, 7.973, 22.814], [-0.817, 10.233, 22.816], [2.106, 4.94, 22.779], [-2.388, 7.162, 22.805], [-6.313, 7.377, 23.985], [-1.885, 5.061, 23.902], [-7.809, 4.386, 23.903], [-3.322, 2.18, 23.924], [-4.835, 10.266, 23.698], [-0.383, 8.057, 23.681]]}, "structure_relaxed_in_r2scan": {"lattice_angstrom": [[4.468, 8.936, 0.0], [-8.936, 4.468, 0.0], [0.518, -1.576, 41.607]], "species": ["Ni", "Ni", "Ni", "Ni", "Ni", "Ni", "Ge", "Ge", "Ge", "Ge", "Ge", "Ge", "Ge", "Ge", "Ge", "Ge", "Ge", "Ge", "Ni", "Ni", "Ni", "Ni", "Ni", "Ni", "Ni", "Ni", "Ni", "Ni", "Ni", "Ni", "Te", "Te", "Te", "Te", "Te", "Cd", "Te", "Cd", "Cd", "Cd", "Cd", "Te", "Te", "Te", "Te", "Te", "Zn", "Zn", "Zn", "Zn", "Zn", "Te", "Te", "Te", "Te", "Te", "Cd", "Cd", "Cd", "Cd", "Cd", "Te", "Te", "Te", "Te", "Te", "Zn", "Zn", "Zn", "Zn", "Zn", "Te", "Te", "Te", "Te", "Te", "Cd", "Cd", "Cd", "Cd", "Cd", "Te", "Te", "Te", "Te", "Te", "Zn", "Zn", "Zn", "Zn", "Zn", "Te", "Te", "Te", "Te", "Te", "Cd", "Cd", "Cd", "Cd", "Cd", "Te", "Te", "Te", "Te", "Te", "Zn", "Zn", "Zn", "Te", "Te", "Zn", "Te", "Te", "Te", "Te", "Ni", "Ni", "Ni", "Ni", "Ni", "Ni", "Ni", "Ni", "Ni", "Ni", "Ni", "Ni", "Ge", "Ge", "Ge", "Ge", "Ge", "Ge", "Ge", "Ge", "Ge", "Ge", "Ge", "Ge", "Ni", "Ni", "Ni", "Ni", "Ni", "Ni", "Ni", "Ni", "Ni", "Ni", "Ni", "Ni", "Ge", "Ge", "Ge", "Ge", "Ge", "Ge", "Ge", "Ge", "Ge", "Ge", "Ge", "Ge", "Ni", "Ni", "Ni", "Ni", "Ni", "Ni", "Ni", "Ni", "Ni", "Ni", "Ni", "Ni", "Ge", "Ge", "Ge", "Ge", "Ge", "Ge", "Ge", "Ge", "Ge", "Ge", "Ge", "Ge", "Ni", "Ni", "Ni", "Ni", "Ni", "Ni"], "cartesian_positions_angstrom": [[-3.118, 10.808, -17.591], [1.353, 8.561, -17.494], [-0.114, 5.574, -17.428], [-4.635, 7.777, -17.429], [-6.12, 4.788, -17.429], [-1.662, 2.526, -17.398], [-6.565, 6.893, -16.355], [-3.645, 12.857, -16.444], [0.728, 10.654, -16.475], [-0.626, 7.678, -16.48], [-2.015, 4.642, -16.34], [-4.97, 9.888, -16.341], [2.715, 7.862, -15.74], [-1.938, 10.101, -15.752], [-0.406, 1.912, -15.452], [-3.442, 7.291, -15.447], [-4.937, 4.162, -15.392], [1.04, 5.048, -15.361], [2.015, 9.88, -14.694], [-2.461, 12.071, -14.588], [-5.316, 6.303, -14.45], [0.759, 7.366, -14.541], [-0.88, 3.95, -14.363], [-1.562, 8.247, -14.441], [-3.73, 9.497, -14.295], [-3.064, 5.246, -14.326], [1.402, 2.905, -14.272], [-0.284, 10.844, -14.331], [2.944, 6.089, -14.292], [4.289, 8.751, -14.268], [-1.0, 6.154, -13.097], [-2.912, 3.034, -13.079], [-7.002, 5.111, -12.969], [-5.714, 8.519, -12.813], [2.255, 8.445, -12.615], [-4.038, 11.414, -12.357], [-1.771, 9.681, -12.414], [0.192, 3.149, -12.028], [2.2, 5.982, -10.755], [-2.31, 7.242, -10.678], [-2.409, 1.795, -10.428], [-4.328, 11.115, -9.417], [0.119, 2.263, -9.342], [-4.693, 6.686, -9.438], [-0.349, 11.199, -9.277], [0.024, 6.716, -9.166], [-4.426, 4.511, -7.904], [-4.451, 8.8, -7.89], [0.005, -0.13, -7.846], [-0.03, 4.447, -7.774], [0.01, 9.083, -7.784], [-6.702, 4.468, -6.376], [2.234, 4.468, -6.376], [2.234, 8.936, -6.376], [-2.234, 4.468, -6.376], [-2.234, 8.936, -6.376], [-2.234, 11.169, -4.653], [-6.702, 6.702, -4.653], [2.234, 6.702, -4.653], [-2.234, 2.234, -4.653], [-2.234, 6.702, -4.653], [0.0, 11.169, -2.929], [-4.468, 6.702, -2.929], [-4.468, 11.169, -2.929], [0.0, 2.234, -2.929], [0.0, 6.702, -2.929], [-4.468, 4.468, -1.464], [-4.468, 8.936, -1.464], [0.0, 0.0, -1.464], [0.0, 4.468, -1.464], [0.0, 8.936, -1.464], [-6.702, 4.468, 0.0], [2.234, 4.468, 0.0], [2.234, 8.936, 0.0], [-2.234, 4.468, 0.0], [-2.234, 8.936, 0.0], [-2.234, 11.169, 1.724], [-6.702, 6.702, 1.724], [2.234, 6.702, 1.724], [-2.234, 2.234, 1.724], [-2.234, 6.702, 1.724], [0.0, 11.169, 3.447], [-4.468, 6.702, 3.447], [-4.468, 11.169, 3.447], [0.0, 2.234, 3.447], [0.0, 6.702, 3.447], [-4.468, 4.468, 4.912], [-4.468, 8.936, 4.912], [0.0, 0.0, 4.912], [0.0, 4.468, 4.912], [0.0, 8.936, 4.912], [-6.702, 4.468, 6.376], [2.234, 4.468, 6.376], [2.234, 8.936, 6.376], [-2.234, 4.468, 6.376], [-2.234, 8.936, 6.376], [-2.27, 11.177, 8.059], [-6.629, 6.735, 8.099], [2.199, 6.71, 8.094], [-2.186, 2.226, 8.1], [-2.23, 6.714, 8.178], [-4.453, 10.859, 9.772], [0.035, 6.372, 9.853], [0.046, 2.324, 9.791], [-4.501, 6.519, 9.892], [-0.025, 11.229, 9.901], [-8.632, 4.352, 10.276], [-0.26, 8.764, 10.5], [-4.675, 7.753, 12.16], [-2.03, 1.385, 12.658], [-6.955, 3.989, 12.724], [-4.46, 2.711, 12.636], [-2.8, 5.377, 13.017], [1.442, 3.225, 13.044], [-1.374, 8.738, 13.013], [3.098, 6.506, 13.11], [-3.359, 7.616, 14.221], [-1.744, 10.883, 14.284], [-4.89, 4.56, 14.304], [-0.462, 2.308, 14.419], [1.118, 5.426, 14.323], [2.71, 8.579, 14.44], [-5.539, 8.759, 14.289], [0.514, 9.831, 14.437], [-2.772, 3.277, 14.467], [-1.097, 6.61, 14.469], [-3.979, 12.02, 14.597], [-7.197, 5.635, 14.651], [-3.657, 9.757, 15.372], [-0.782, 4.458, 15.409], [0.834, 7.54, 15.404], [-5.186, 6.685, 15.439], [-6.464, 3.689, 15.777], [-2.086, 1.454, 15.816], [-0.808, 10.2, 16.404], [-3.825, 4.187, 16.428], [2.229, 4.892, 16.298], [-2.376, 7.183, 16.342], [0.548, 2.033, 16.52], [3.595, 7.958, 16.512], [-0.408, 8.051, 17.39], [-6.336, 7.298, 17.448], [-4.838, 10.298, 17.43], [-1.864, 5.105, 17.436], [-7.822, 4.387, 17.505], [-3.358, 2.141, 17.593], [-4.087, 6.239, 17.679], [0.441, 4.114, 17.675], [-5.574, 3.215, 17.925], [-1.133, 0.982, 17.962], [-2.628, 9.176, 17.592], [1.792, 6.836, 17.628], [-6.064, 5.38, 18.807], [-1.539, 3.176, 18.797], [-3.138, 11.265, 18.753], [1.306, 8.973, 18.751], [-4.586, 8.326, 18.725], [-0.176, 6.129, 18.765], [-7.305, 7.801, 19.621], [-2.81, 5.567, 19.607], [-8.688, 4.803, 19.724], [-4.21, 2.577, 19.76], [-5.862, 10.814, 19.594], [-1.446, 8.58, 19.586], [-0.362, 2.448, 20.706], [-4.808, 4.723, 20.68], [2.673, 8.525, 20.615], [-1.789, 10.764, 20.593], [1.12, 5.404, 20.613], [-3.392, 7.59, 20.63], [-7.033, 5.876, 21.012], [-2.541, 3.668, 21.02], [-4.105, 11.705, 20.956], [0.336, 9.441, 20.95], [-5.542, 8.842, 20.938], [-1.072, 6.622, 20.967], [-5.1, 6.723, 22.04], [-0.572, 4.469, 22.016], [-6.587, 3.737, 21.993], [-2.162, 1.509, 22.021], [-3.476, 9.625, 21.846], [1.001, 7.397, 21.894], [0.615, 1.998, 22.92], [-3.892, 4.228, 22.875], [3.624, 7.985, 22.82], [-0.814, 10.247, 22.81], [2.093, 4.947, 22.817], [-2.407, 7.146, 22.838], [-6.323, 7.348, 24.019], [-1.904, 5.01, 23.94], [-7.806, 4.388, 23.935], [-3.314, 2.21, 24.001], [-4.828, 10.274, 23.697], [-0.384, 8.06, 23.674]]}}, {"contact_face": "(101)", "contact_strains_percent": [4.1, -5.8], "area_angstrom2": 79.8, "formula": "Cd16Ge46Ni47Te36Zn16", "electron_barrier_eV": 0.69, "hole_barrier_eV": 0.78, "interface_energy_J_per_m2": 1.11, "rough_electron_barriers_at_the_semiconductors_upper_and_lower_faces_from_the_field_in_its_middle_eV": [0.56, 0.82], "k_mesh": [4, 4, 1], "largest_force_eV_per_angstrom": 0.058, "relaxation_settled": true, "thickest_mixed_layer_angstrom": 0.0, "contact_atoms": 93, "contact_atoms_over_3.6_angstrom_from_the_semiconductors": 68, "structure_from_the_learned_potential": {"lattice_angstrom": [[-8.936, 0.0, 0.0], [-4.468, -8.936, 0.0], [3.192, 0.468, 43.189]], "species": ["Ni", "Ni", "Ni", "Ni", "Ni", "Ni", "Ge", "Ge", "Ge", "Ge", "Ge", "Ge", "Ge", "Ge", "Ge", "Ni", "Ni", "Ge", "Ge", "Ni", "Ni", "Ni", "Ni", "Te", "Te", "Te", "Te", "Cd", "Cd", "Cd", "Cd", "Te", "Te", "Te", "Te", "Zn", "Zn", "Zn", "Zn", "Te", "Te", "Te", "Te", "Cd", "Cd", "Cd", "Cd", "Te", "Te", "Te", "Te", "Zn", "Zn", "Zn", "Zn", "Te", "Te", "Te", "Te", "Cd", "Cd", "Cd", "Cd", "Te", "Te", "Te", "Te", "Zn", "Zn", "Zn", "Zn", "Te", "Te", "Te", "Te", "Cd", "Cd", "Cd", "Cd", "Te", "Te", "Te", "Te", "Zn", "Zn", "Zn", "Zn", "Te", "Te", "Te", "Te", "Ni", "Ni", "Ge", "Ge", "Ni", "Ni", "Ni", "Ge", "Ge", "Ge", "Ge", "Ge", "Ge", "Ge", "Ge", "Ge", "Ni", "Ni", "Ni", "Ni", "Ni", "Ni", "Ni", "Ni", "Ni", "Ni", "Ni", "Ni", "Ge", "Ge", "Ge", "Ge", "Ge", "Ge", "Ge", "Ge", "Ge", "Ge", "Ge", "Ge", "Ni", "Ni", "Ni", "Ni", "Ni", "Ni", "Ni", "Ni", "Ni", "Ni", "Ni", "Ni", "Ge", "Ge", "Ge", "Ge", "Ge", "Ge", "Ge", "Ge", "Ge", "Ge", "Ge", "Ge", "Ni", "Ni", "Ni", "Ni", "Ni", "Ni"], "cartesian_positions_angstrom": [[-8.702, -2.864, -16.846], [-7.296, -5.792, -16.804], [-1.182, 0.024, -16.717], [-5.567, 0.005, -16.812], [-4.205, -2.81, -16.849], [-11.709, -5.867, -16.741], [-5.058, -5.005, -16.699], [-6.52, -2.081, -16.583], [-12.378, -8.124, -16.492], [-2.031, -3.697, -16.09], [-3.408, -0.767, -15.959], [-9.524, -6.824, -15.958], [-6.697, -7.415, -15.121], [-8.421, -4.539, -15.072], [-9.562, -1.666, -14.916], [-6.133, -5.165, -14.581], [-10.565, -5.372, -14.498], [-5.037, -3.104, -14.503], [-3.909, -6.132, -14.462], [-7.34, -2.588, -14.395], [-4.584, -8.375, -14.345], [-2.85, -2.399, -14.338], [-8.853, -8.362, -14.292], [-6.76, -0.268, -13.298], [-6.819, -8.89, -12.619], [-2.715, -4.298, -12.503], [-7.095, -4.68, -12.306], [-9.495, -6.489, -12.325], [-6.745, -2.062, -11.098], [-2.204, -2.115, -10.742], [-6.526, -6.884, -10.471], [-9.097, -6.743, -9.386], [-4.57, -2.24, -9.278], [-4.066, -6.725, -9.358], [-8.857, -2.182, -9.217], [-8.941, -4.518, -7.853], [-4.475, -4.584, -7.866], [-4.492, -0.002, -7.838], [0.011, 0.125, -7.817], [-2.234, -4.468, -6.376], [-6.702, -4.468, -6.376], [-6.702, 0.0, -6.376], [-2.234, 0.0, -6.376], [-11.169, -6.702, -4.653], [-6.702, -6.702, -4.653], [-6.702, -2.234, -4.653], [-2.234, -2.234, -4.653], [-8.936, -6.702, -2.929], [-4.468, -6.702, -2.929], [-4.468, -2.234, -2.929], [-8.936, -2.234, -2.929], [-8.936, -4.468, -1.464], [-4.468, -4.468, -1.464], [-4.468, 0.0, -1.464], [0.0, 0.0, -1.464], [-2.234, -4.468, 0.0], [-6.702, -4.468, 0.0], [-6.702, 0.0, 0.0], [-2.234, 0.0, 0.0], [-11.169, -6.702, 1.724], [-6.702, -6.702, 1.724], [-6.702, -2.234, 1.724], [-2.234, -2.234, 1.724], [-8.936, -6.702, 3.447], [-4.468, -6.702, 3.447], [-4.468, -2.234, 3.447], [-8.936, -2.234, 3.447], [-8.936, -4.468, 4.912], [-4.468, -4.468, 4.912], [-4.468, 0.0, 4.912], [0.0, 0.0, 4.912], [-2.234, -4.468, 6.376], [-6.702, -4.468, 6.376], [-6.702, 0.0, 6.376], [-2.234, 0.0, 6.376], [-11.214, -6.709, 8.075], [-6.689, -6.714, 8.061], [-6.631, -2.221, 8.087], [-2.247, -2.221, 8.134], [-8.942, -6.748, 9.738], [-4.496, -6.804, 9.825], [-8.867, -2.174, 9.833], [-4.474, -2.173, 9.931], [-8.951, -4.485, 11.079], [-4.618, -4.525, 11.184], [-8.896, -8.83, 11.431], [-8.793, -0.043, 11.446], [-2.278, -4.532, 12.457], [-6.868, -4.831, 12.668], [-6.584, -8.84, 12.876], [-11.051, -8.551, 13.004], [-10.929, -6.329, 14.403], [-6.491, -6.757, 14.446], [-5.462, -2.885, 14.648], [-4.315, -5.92, 14.652], [-4.96, -0.646, 14.636], [-7.681, -3.566, 14.664], [-3.224, -3.798, 14.692], [-8.757, -7.357, 15.103], [-2.81, -1.514, 15.143], [-9.836, -4.375, 15.168], [-5.933, -8.387, 16.124], [-8.742, -2.12, 16.144], [-7.306, -5.33, 16.184], [-11.755, -6.942, 16.607], [-6.0, -0.898, 16.752], [-4.271, -4.039, 16.831], [-5.157, -6.262, 16.942], [-6.549, -3.192, 16.912], [-2.044, -3.146, 16.886], [-3.778, -0.108, 16.876], [-8.276, -0.043, 17.02], [-9.614, -6.081, 16.929], [-10.637, -8.133, 18.453], [-3.036, -5.329, 18.446], [-4.678, -2.225, 18.412], [-6.114, -8.186, 18.476], [-7.523, -5.243, 18.499], [-9.109, -2.175, 18.477], [-8.411, -7.403, 18.573], [-9.837, -4.395, 18.588], [-2.499, -1.431, 18.529], [-5.314, -6.092, 19.242], [-6.873, -3.084, 19.197], [-8.366, -0.088, 19.299], [-5.641, -0.88, 20.114], [-11.577, -6.858, 20.21], [-4.092, -3.892, 20.097], [-7.056, -8.501, 20.731], [-8.509, -5.531, 20.747], [-10.036, -2.545, 20.747], [-9.349, -7.717, 20.867], [-10.819, -4.735, 20.879], [-3.414, -1.759, 20.825], [-4.887, -7.674, 20.966], [-6.32, -4.722, 20.896], [-7.849, -1.751, 20.909], [-7.264, -6.789, 22.425], [-8.768, -3.845, 22.424], [-1.344, -0.817, 22.396], [-11.711, -6.783, 22.523], [-4.277, -3.795, 22.44], [-5.79, -0.807, 22.447], [-5.084, -5.976, 22.623], [-6.589, -3.01, 22.553], [-8.094, -0.031, 22.598], [-10.987, -4.67, 23.22], [-3.575, -1.657, 23.154], [-9.477, -7.647, 23.195], [-6.784, -8.425, 24.099], [-8.243, -5.466, 24.145], [-9.79, -2.444, 24.051], [-3.695, -7.106, 24.826], [-5.274, -4.11, 24.709], [-6.737, -1.113, 24.731], [-6.01, -6.338, 24.889], [-7.58, -3.299, 24.796], [-9.033, -0.342, 24.876], [-10.424, -6.346, 24.926], [-3.103, -3.256, 24.844], [-4.538, -0.329, 24.9]]}, "structure_relaxed_in_r2scan": {"lattice_angstrom": [[-8.936, 0.0, 0.0], [-4.468, -8.936, 0.0], [3.254, 0.483, 43.197]], "species": ["Ni", "Ni", "Ni", "Ni", "Ni", "Ni", "Ge", "Ge", "Ge", "Ge", "Ge", "Ge", "Ge", "Ge", "Ge", "Ni", "Ni", "Ge", "Ge", "Ni", "Ni", "Ni", "Ni", "Te", "Te", "Te", "Te", "Cd", "Cd", "Cd", "Cd", "Te", "Te", "Te", "Te", "Zn", "Zn", "Zn", "Zn", "Te", "Te", "Te", "Te", "Cd", "Cd", "Cd", "Cd", "Te", "Te", "Te", "Te", "Zn", "Zn", "Zn", "Zn", "Te", "Te", "Te", "Te", "Cd", "Cd", "Cd", "Cd", "Te", "Te", "Te", "Te", "Zn", "Zn", "Zn", "Zn", "Te", "Te", "Te", "Te", "Cd", "Cd", "Cd", "Cd", "Te", "Te", "Te", "Te", "Zn", "Zn", "Zn", "Zn", "Te", "Te", "Te", "Te", "Ni", "Ni", "Ge", "Ge", "Ni", "Ni", "Ni", "Ge", "Ge", "Ge", "Ge", "Ge", "Ge", "Ge", "Ge", "Ge", "Ni", "Ni", "Ni", "Ni", "Ni", "Ni", "Ni", "Ni", "Ni", "Ni", "Ni", "Ni", "Ge", "Ge", "Ge", "Ge", "Ge", "Ge", "Ge", "Ge", "Ge", "Ge", "Ge", "Ge", "Ni", "Ni", "Ni", "Ni", "Ni", "Ni", "Ni", "Ni", "Ni", "Ni", "Ni", "Ni", "Ge", "Ge", "Ge", "Ge", "Ge", "Ge", "Ge", "Ge", "Ge", "Ge", "Ge", "Ge", "Ni", "Ni", "Ni", "Ni", "Ni", "Ni"], "cartesian_positions_angstrom": [[-8.686, -2.861, -16.82], [-7.263, -5.815, -16.802], [-1.171, 0.001, -16.704], [-5.603, 0.006, -16.828], [-4.193, -2.811, -16.834], [-11.702, -5.897, -16.733], [-5.03, -5.006, -16.692], [-6.516, -2.083, -16.574], [-12.38, -8.142, -16.484], [-2.021, -3.712, -16.053], [-3.428, -0.757, -15.982], [-9.501, -6.864, -15.912], [-6.714, -7.432, -15.123], [-8.415, -4.563, -15.096], [-9.578, -1.681, -14.907], [-6.106, -5.226, -14.574], [-10.566, -5.405, -14.477], [-5.056, -3.142, -14.53], [-3.883, -6.156, -14.467], [-7.365, -2.625, -14.395], [-4.609, -8.382, -14.327], [-2.898, -2.385, -14.35], [-8.828, -8.4, -14.267], [-6.764, -0.324, -13.324], [-6.787, -8.847, -12.619], [-2.791, -4.253, -12.548], [-7.143, -4.59, -12.352], [-9.458, -6.514, -12.384], [-6.719, -2.0, -11.049], [-2.171, -2.116, -10.777], [-6.544, -6.854, -10.477], [-9.113, -6.729, -9.399], [-4.53, -2.231, -9.271], [-4.075, -6.706, -9.386], [-8.854, -2.173, -9.206], [-8.938, -4.515, -7.86], [-4.475, -4.583, -7.869], [-4.484, 0.016, -7.843], [0.005, 0.149, -7.824], [-2.234, -4.468, -6.376], [-6.702, -4.468, -6.376], [-6.702, 0.0, -6.376], [-2.234, 0.0, -6.376], [-11.169, -6.702, -4.653], [-6.702, -6.702, -4.653], [-6.702, -2.234, -4.653], [-2.234, -2.234, -4.653], [-8.936, -6.702, -2.929], [-4.468, -6.702, -2.929], [-4.468, -2.234, -2.929], [-8.936, -2.234, -2.929], [-8.936, -4.468, -1.464], [-4.468, -4.468, -1.464], [-4.468, 0.0, -1.464], [0.0, 0.0, -1.464], [-2.234, -4.468, 0.0], [-6.702, -4.468, 0.0], [-6.702, 0.0, 0.0], [-2.234, 0.0, 0.0], [-11.169, -6.702, 1.724], [-6.702, -6.702, 1.724], [-6.702, -2.234, 1.724], [-2.234, -2.234, 1.724], [-8.936, -6.702, 3.447], [-4.468, -6.702, 3.447], [-4.468, -2.234, 3.447], [-8.936, -2.234, 3.447], [-8.936, -4.468, 4.912], [-4.468, -4.468, 4.912], [-4.468, 0.0, 4.912], [0.0, 0.0, 4.912], [-2.234, -4.468, 6.376], [-6.702, -4.468, 6.376], [-6.702, 0.0, 6.376], [-2.234, 0.0, 6.376], [-11.24, -6.707, 8.083], [-6.688, -6.713, 8.075], [-6.639, -2.222, 8.1], [-2.252, -2.223, 8.143], [-8.96, -6.744, 9.72], [-4.502, -6.808, 9.848], [-8.879, -2.178, 9.835], [-4.478, -2.173, 9.926], [-8.952, -4.492, 11.084], [-4.596, -4.519, 11.203], [-8.947, -8.813, 11.42], [-8.831, -0.066, 11.478], [-2.26, -4.492, 12.487], [-6.852, -4.814, 12.66], [-6.656, -8.821, 12.886], [-11.089, -8.553, 12.992], [-10.951, -6.322, 14.382], [-6.497, -6.734, 14.432], [-5.508, -2.894, 14.63], [-4.33, -5.905, 14.658], [-4.975, -0.654, 14.606], [-7.706, -3.61, 14.677], [-3.279, -3.758, 14.69], [-8.784, -7.34, 15.062], [-2.834, -1.496, 15.21], [-9.874, -4.393, 15.169], [-5.953, -8.41, 16.1], [-8.768, -2.081, 16.08], [-7.34, -5.348, 16.186], [-11.773, -6.955, 16.589], [-6.048, -0.895, 16.726], [-4.319, -4.063, 16.821], [-5.185, -6.292, 16.92], [-6.588, -3.183, 16.899], [-2.095, -3.15, 16.874], [-3.858, -0.065, 16.864], [-8.304, -0.03, 17.044], [-9.647, -6.103, 16.939], [-10.618, -8.135, 18.449], [-3.05, -5.32, 18.435], [-4.671, -2.225, 18.38], [-6.082, -8.196, 18.479], [-7.532, -5.232, 18.498], [-9.113, -2.176, 18.423], [-8.397, -7.395, 18.582], [-9.846, -4.388, 18.577], [-2.498, -1.418, 18.514], [-5.316, -6.092, 19.235], [-6.858, -3.077, 19.186], [-8.342, -0.115, 19.316], [-5.621, -0.877, 20.095], [-11.564, -6.843, 20.183], [-4.093, -3.871, 20.07], [-7.04, -8.512, 20.73], [-8.519, -5.529, 20.738], [-10.016, -2.543, 20.735], [-9.326, -7.721, 20.874], [-10.813, -4.72, 20.903], [-3.377, -1.762, 20.862], [-4.878, -7.676, 20.959], [-6.327, -4.702, 20.888], [-7.819, -1.78, 20.922], [-7.256, -6.767, 22.42], [-8.747, -3.847, 22.434], [-1.315, -0.821, 22.409], [-11.72, -6.775, 22.487], [-4.265, -3.803, 22.418], [-5.769, -0.813, 22.44], [-5.075, -5.971, 22.626], [-6.56, -3.012, 22.585], [-8.069, -0.025, 22.602], [-10.967, -4.687, 23.244], [-3.547, -1.672, 23.188], [-9.469, -7.652, 23.213], [-6.768, -8.398, 24.088], [-8.225, -5.466, 24.153], [-9.764, -2.449, 24.068], [-3.666, -7.113, 24.83], [-5.238, -4.113, 24.74], [-6.709, -1.126, 24.742], [-5.977, -6.327, 24.934], [-7.543, -3.309, 24.828], [-9.019, -0.337, 24.865], [-10.401, -6.341, 24.948], [-3.064, -3.268, 24.862], [-4.521, -0.333, 24.909]]}}, {"contact_face": "(100)", "contact_strains_percent": [6.7, -6.5], "area_angstrom2": 79.8, "formula": "Cd16Ge48Ni54Te36Zn16", "electron_barrier_eV": 0.6, "hole_barrier_eV": 0.88, "interface_energy_J_per_m2": 1.18, "rough_electron_barriers_at_the_semiconductors_upper_and_lower_faces_from_the_field_in_its_middle_eV": [0.82, 0.38], "k_mesh": [4, 2, 1], "largest_force_eV_per_angstrom": 0.047, "relaxation_settled": true, "thickest_mixed_layer_angstrom": 0.0, "contact_atoms": 102, "contact_atoms_over_3.6_angstrom_from_the_semiconductors": 77, "structure_from_the_learned_potential": {"lattice_angstrom": [[4.468, 4.468, 0.0], [-8.936, 8.936, 0.0], [3.029, -2.058, 44.39]], "species": ["Ni", "Ni", "Ni", "Ni", "Ni", "Ni", "Ni", "Ni", "Ge", "Ge", "Ge", "Ge", "Ge", "Ge", "Ge", "Ge", "Ni", "Ni", "Ni", "Ni", "Ni", "Ni", "Ni", "Te", "Te", "Te", "Te", "Cd", "Cd", "Cd", "Cd", "Te", "Te", "Te", "Te", "Zn", "Zn", "Zn", "Zn", "Te", "Te", "Te", "Te", "Cd", "Cd", "Cd", "Cd", "Te", "Te", "Te", "Te", "Zn", "Zn", "Zn", "Zn", "Te", "Te", "Te", "Te", "Cd", "Cd", "Cd", "Cd", "Te", "Te", "Te", "Te", "Zn", "Zn", "Zn", "Zn", "Te", "Te", "Te", "Te", "Cd", "Cd", "Cd", "Cd", "Te", "Te", "Te", "Te", "Zn", "Zn", "Te", "Zn", "Zn", "Te", "Te", "Te", "Ni", "Ni", "Ni", "Ni", "Ni", "Ni", "Ni", "Ge", "Ge", "Ge", "Ge", "Ge", "Ge", "Ge", "Ge", "Ni", "Ni", "Ni", "Ni", "Ni", "Ni", "Ni", "Ni", "Ge", "Ge", "Ge", "Ge", "Ge", "Ge", "Ge", "Ge", "Ni", "Ni", "Ni", "Ni", "Ni", "Ni", "Ni", "Ni", "Ge", "Ge", "Ge", "Ge", "Ge", "Ge", "Ge", "Ge", "Ni", "Ni", "Ni", "Ni", "Ni", "Ni", "Ni", "Ni", "Ge", "Ge", "Ge", "Ge", "Ge", "Ge", "Ge", "Ge", "Ni", "Ni", "Ni", "Ni", "Ni", "Ni", "Ni", "Ni", "Ge", "Ge", "Ge", "Ge", "Ge", "Ge", "Ge", "Ge"], "cartesian_positions_angstrom": [[-6.579, 6.906, -17.176], [3.35, 3.554, -17.174], [0.055, 4.536, -17.046], [-3.229, 5.717, -16.977], [1.355, 1.855, -17.044], [-0.894, 8.542, -16.983], [-1.962, 2.932, -16.98], [-4.236, 9.635, -16.99], [-8.009, 8.56, -16.192], [2.009, 5.217, -16.004], [-1.243, 6.281, -15.889], [-4.529, 7.394, -15.906], [-3.49, 3.995, -15.421], [-2.379, 9.814, -15.45], [-5.683, 10.899, -15.425], [-0.11, 2.875, -15.334], [-6.507, 7.578, -14.734], [3.638, 4.158, -14.666], [-7.676, 10.096, -14.541], [-1.082, 8.119, -14.498], [0.179, 5.093, -14.424], [-2.19, 2.343, -14.372], [-4.383, 9.18, -14.39], [-1.899, 4.604, -12.957], [2.084, 4.578, -12.781], [-6.413, 8.996, -12.675], [-2.525, 8.744, -12.586], [-2.149, 2.42, -11.152], [-2.219, 11.099, -11.079], [2.205, 2.374, -10.961], [-2.282, 6.541, -10.861], [0.077, 6.712, -9.356], [-4.45, 11.19, -9.323], [-0.029, 2.243, -9.295], [-4.537, 6.66, -9.247], [-0.007, 8.89, -7.811], [-4.469, 8.944, -7.829], [0.002, -0.001, -7.82], [0.012, 4.492, -7.837], [-2.234, 8.936, -6.376], [-6.702, 8.936, -6.376], [2.234, 4.468, -6.376], [-2.234, 4.468, -6.376], [-2.234, 6.702, -4.653], [-6.702, 6.702, -4.653], [2.234, 2.234, -4.653], [2.234, 6.702, -4.653], [0.0, 6.702, -2.929], [-4.468, 6.702, -2.929], [-4.468, 11.169, -2.929], [0.0, 2.234, -2.929], [0.0, 8.936, -1.464], [-4.468, 8.936, -1.464], [0.0, 0.0, -1.464], [0.0, 4.468, -1.464], [-2.234, 8.936, 0.0], [-6.702, 8.936, 0.0], [2.234, 4.468, 0.0], [-2.234, 4.468, 0.0], [-2.234, 6.702, 1.724], [-6.702, 6.702, 1.724], [2.234, 2.234, 1.724], [2.234, 6.702, 1.724], [0.0, 6.702, 3.447], [-4.468, 6.702, 3.447], [-4.468, 11.169, 3.447], [0.0, 2.234, 3.447], [0.0, 8.936, 4.912], [-4.468, 8.936, 4.912], [0.0, 0.0, 4.912], [0.0, 4.468, 4.912], [-2.234, 8.936, 6.376], [-6.702, 8.936, 6.376], [2.234, 4.468, 6.376], [-2.234, 4.468, 6.376], [-2.087, 6.688, 8.108], [-6.744, 6.695, 8.107], [2.124, 2.251, 8.11], [2.28, 6.706, 8.096], [0.082, 6.935, 9.832], [-0.023, 2.037, 9.88], [-4.471, 6.473, 9.809], [-4.502, 11.24, 9.873], [0.14, 4.484, 10.476], [-4.726, 8.842, 10.778], [2.119, 4.514, 12.47], [-4.809, 6.209, 12.447], [-4.295, 11.955, 12.505], [-1.602, 5.173, 12.684], [-2.616, 8.84, 12.642], [-6.595, 8.996, 12.71], [-2.275, 10.985, 14.023], [0.149, 4.048, 14.2], [-4.657, 8.088, 14.171], [2.943, 3.024, 14.259], [-1.435, 7.197, 14.242], [-3.467, 5.377, 14.27], [2.108, 5.849, 14.495], [-4.361, 10.386, 14.999], [-2.079, 3.602, 15.086], [-0.976, 9.306, 15.21], [1.102, 2.472, 15.563], [0.077, 5.986, 15.608], [-6.493, 8.027, 15.742], [-3.236, 7.077, 15.778], [3.619, 4.676, 15.793], [-5.769, 11.39, 16.769], [-2.529, 10.342, 16.706], [-0.414, 3.913, 16.758], [-3.512, 4.819, 16.767], [-4.571, 8.787, 16.796], [-1.221, 7.654, 16.845], [-7.784, 9.574, 16.899], [2.092, 6.464, 16.879], [-4.972, 6.511, 17.802], [-1.606, 5.476, 17.949], [-3.811, 11.966, 17.94], [1.764, 4.242, 17.787], [0.634, 7.643, 18.392], [-0.433, 2.026, 18.258], [-2.734, 8.753, 18.395], [-6.031, 9.81, 18.47], [-3.492, 5.416, 19.411], [-0.044, 4.193, 19.359], [-2.272, 10.902, 19.44], [-5.707, 12.051, 19.396], [-1.393, 7.129, 19.515], [2.011, 5.931, 19.432], [-4.691, 8.107, 19.501], [-8.105, 9.282, 19.479], [-0.973, 9.268, 20.571], [-2.098, 3.684, 20.433], [-4.325, 10.357, 20.505], [1.232, 2.533, 20.482], [0.15, 5.889, 20.964], [3.462, 4.788, 21.007], [-3.201, 7.015, 21.083], [-6.575, 8.148, 21.022], [-3.552, 4.774, 22.052], [-0.267, 3.694, 22.007], [-2.501, 10.424, 22.059], [-5.85, 11.51, 22.023], [-1.15, 7.549, 22.133], [2.138, 6.5, 22.078], [-4.574, 8.704, 22.139], [-7.929, 9.822, 22.102], [-4.927, 6.472, 23.141], [-1.556, 5.364, 23.141], [-3.855, 12.092, 23.135], [1.749, 4.283, 23.085], [0.687, 7.586, 23.685], [-0.494, 2.051, 23.644], [-2.687, 8.708, 23.641], [-6.104, 9.862, 23.662], [-3.414, 5.325, 24.667], [-0.049, 4.227, 24.685], [-2.329, 10.929, 24.647], [-5.718, 12.096, 24.669], [-1.328, 7.025, 24.757], [2.014, 5.878, 24.77], [-4.723, 8.181, 24.725], [-8.141, 9.303, 24.745], [-0.988, 9.249, 25.762], [-2.045, 3.639, 25.774], [-4.379, 10.39, 25.706], [1.244, 2.534, 25.781], [0.146, 5.876, 26.324], [3.476, 4.74, 26.37], [-3.198, 7.057, 26.247], [-6.579, 8.171, 26.24]]}, "structure_relaxed_in_r2scan": {"lattice_angstrom": [[4.468, 4.468, 0.0], [-8.936, 8.936, 0.0], [3.018, -2.057, 44.433]], "species": ["Ni", "Ni", "Ni", "Ni", "Ni", "Ni", "Ni", "Ni", "Ge", "Ge", "Ge", "Ge", "Ge", "Ge", "Ge", "Ge", "Ni", "Ni", "Ni", "Ni", "Ni", "Ni", "Ni", "Te", "Te", "Te", "Te", "Cd", "Cd", "Cd", "Cd", "Te", "Te", "Te", "Te", "Zn", "Zn", "Zn", "Zn", "Te", "Te", "Te", "Te", "Cd", "Cd", "Cd", "Cd", "Te", "Te", "Te", "Te", "Zn", "Zn", "Zn", "Zn", "Te", "Te", "Te", "Te", "Cd", "Cd", "Cd", "Cd", "Te", "Te", "Te", "Te", "Zn", "Zn", "Zn", "Zn", "Te", "Te", "Te", "Te", "Cd", "Cd", "Cd", "Cd", "Te", "Te", "Te", "Te", "Zn", "Zn", "Te", "Zn", "Zn", "Te", "Te", "Te", "Ni", "Ni", "Ni", "Ni", "Ni", "Ni", "Ni", "Ge", "Ge", "Ge", "Ge", "Ge", "Ge", "Ge", "Ge", "Ni", "Ni", "Ni", "Ni", "Ni", "Ni", "Ni", "Ni", "Ge", "Ge", "Ge", "Ge", "Ge", "Ge", "Ge", "Ge", "Ni", "Ni", "Ni", "Ni", "Ni", "Ni", "Ni", "Ni", "Ge", "Ge", "Ge", "Ge", "Ge", "Ge", "Ge", "Ge", "Ni", "Ni", "Ni", "Ni", "Ni", "Ni", "Ni", "Ni", "Ge", "Ge", "Ge", "Ge", "Ge", "Ge", "Ge", "Ge", "Ni", "Ni", "Ni", "Ni", "Ni", "Ni", "Ni", "Ni", "Ge", "Ge", "Ge", "Ge", "Ge", "Ge", "Ge", "Ge"], "cartesian_positions_angstrom": [[-6.58, 6.909, -17.181], [3.329, 3.56, -17.155], [0.07, 4.546, -17.052], [-3.242, 5.747, -17.008], [1.374, 1.856, -17.053], [-0.91, 8.553, -17.002], [-1.905, 2.904, -16.996], [-4.209, 9.633, -16.994], [-8.018, 8.566, -16.201], [2.012, 5.232, -15.989], [-1.257, 6.288, -15.891], [-4.516, 7.409, -15.887], [-3.469, 3.993, -15.486], [-2.367, 9.824, -15.427], [-5.654, 10.894, -15.403], [-0.097, 2.897, -15.325], [-6.508, 7.588, -14.744], [3.628, 4.15, -14.65], [-7.68, 10.101, -14.544], [-1.031, 8.131, -14.526], [0.146, 5.093, -14.405], [-2.191, 2.376, -14.376], [-4.384, 9.181, -14.382], [-1.938, 4.608, -12.952], [2.056, 4.581, -12.783], [-6.403, 8.977, -12.687], [-2.476, 8.745, -12.607], [-2.145, 2.424, -11.157], [-2.225, 11.093, -11.087], [2.19, 2.36, -10.98], [-2.296, 6.558, -10.861], [0.072, 6.705, -9.354], [-4.458, 11.184, -9.329], [-0.032, 2.233, -9.285], [-4.544, 6.651, -9.233], [-0.008, 8.878, -7.815], [-4.47, 8.943, -7.84], [-0.0, -0.012, -7.828], [0.011, 4.491, -7.846], [-2.234, 8.936, -6.376], [-6.702, 8.936, -6.376], [2.234, 4.468, -6.376], [-2.234, 4.468, -6.376], [-2.234, 6.702, -4.653], [-6.702, 6.702, -4.653], [2.234, 2.234, -4.653], [2.234, 6.702, -4.653], [0.0, 6.702, -2.929], [-4.468, 6.702, -2.929], [-4.468, 11.169, -2.929], [0.0, 2.234, -2.929], [0.0, 8.936, -1.464], [-4.468, 8.936, -1.464], [0.0, 0.0, -1.464], [0.0, 4.468, -1.464], [-2.234, 8.936, 0.0], [-6.702, 8.936, 0.0], [2.234, 4.468, 0.0], [-2.234, 4.468, 0.0], [-2.234, 6.702, 1.724], [-6.702, 6.702, 1.724], [2.234, 2.234, 1.724], [2.234, 6.702, 1.724], [0.0, 6.702, 3.447], [-4.468, 6.702, 3.447], [-4.468, 11.169, 3.447], [0.0, 2.234, 3.447], [0.0, 8.936, 4.912], [-4.468, 8.936, 4.912], [0.0, 0.0, 4.912], [0.0, 4.468, 4.912], [-2.234, 8.936, 6.376], [-6.702, 8.936, 6.376], [2.234, 4.468, 6.376], [-2.234, 4.468, 6.376], [-2.071, 6.694, 8.111], [-6.74, 6.691, 8.118], [2.111, 2.248, 8.11], [2.289, 6.704, 8.09], [0.103, 6.935, 9.826], [-0.024, 2.024, 9.883], [-4.456, 6.474, 9.788], [-4.505, 11.236, 9.863], [0.125, 4.476, 10.425], [-4.757, 8.837, 10.776], [2.139, 4.51, 12.456], [-4.816, 6.257, 12.438], [-4.31, 11.86, 12.524], [-1.62, 5.151, 12.687], [-2.583, 8.808, 12.62], [-6.622, 8.948, 12.708], [-2.289, 10.968, 13.988], [0.177, 4.056, 14.152], [-4.647, 8.112, 14.168], [2.935, 3.092, 14.28], [-1.427, 7.186, 14.226], [-3.483, 5.391, 14.258], [2.115, 5.845, 14.478], [-4.385, 10.395, 14.976], [-2.105, 3.6, 15.041], [-0.982, 9.306, 15.194], [1.089, 2.488, 15.578], [0.079, 5.986, 15.614], [-6.482, 7.99, 15.727], [-3.228, 7.074, 15.774], [3.624, 4.707, 15.83], [-5.77, 11.394, 16.752], [-2.546, 10.337, 16.68], [-0.457, 3.916, 16.736], [-3.507, 4.817, 16.759], [-4.579, 8.793, 16.778], [-1.218, 7.681, 16.83], [-7.74, 9.561, 16.863], [2.108, 6.46, 16.865], [-4.975, 6.502, 17.792], [-1.611, 5.498, 17.942], [-3.804, 11.975, 17.938], [1.737, 4.252, 17.765], [0.637, 7.652, 18.389], [-0.435, 2.047, 18.249], [-2.741, 8.771, 18.398], [-6.042, 9.828, 18.476], [-3.485, 5.427, 19.417], [-0.019, 4.193, 19.37], [-2.25, 10.889, 19.452], [-5.695, 12.069, 19.396], [-1.403, 7.142, 19.498], [2.011, 5.923, 19.424], [-4.697, 8.103, 19.487], [-8.14, 9.313, 19.46], [-0.972, 9.256, 20.582], [-2.088, 3.682, 20.426], [-4.322, 10.358, 20.491], [1.246, 2.531, 20.476], [0.161, 5.872, 20.967], [3.47, 4.783, 21.034], [-3.187, 7.017, 21.096], [-6.575, 8.158, 21.012], [-3.563, 4.779, 22.066], [-0.279, 3.682, 22.031], [-2.531, 10.463, 22.074], [-5.864, 11.516, 22.051], [-1.114, 7.51, 22.119], [2.14, 6.506, 22.082], [-4.566, 8.714, 22.135], [-7.912, 9.827, 22.105], [-4.937, 6.488, 23.125], [-1.562, 5.361, 23.151], [-3.866, 12.112, 23.152], [1.733, 4.294, 23.099], [0.672, 7.598, 23.712], [-0.504, 2.057, 23.675], [-2.687, 8.72, 23.638], [-6.106, 9.869, 23.692], [-3.416, 5.339, 24.694], [-0.041, 4.221, 24.723], [-2.306, 10.921, 24.665], [-5.716, 12.11, 24.701], [-1.367, 7.039, 24.763], [2.0, 5.878, 24.798], [-4.726, 8.174, 24.726], [-8.154, 9.314, 24.763], [-0.991, 9.243, 25.785], [-2.056, 3.638, 25.786], [-4.359, 10.378, 25.713], [1.255, 2.526, 25.815], [0.131, 5.885, 26.341], [3.485, 4.749, 26.417], [-3.195, 7.056, 26.299], [-6.559, 8.148, 26.259]]}}], "notes_on_the_results": {"notes": ["in cells 1, 2, 3 and 4 the two interfaces together are rich in the semiconductor's anions, as the search could choose among a face's endings and add atoms; a real contact with fewer to draw on could have another barrier", "the search could add or remove atoms at the chemical potentials given, as if from a reservoir, and the interface energy includes what that gained; had the two crystals been their only source, with pure elements left over or the alloy's proportions shifted, the same cells would give 1.62 J/m², or less if those elements reacted in turn", "along (001) this ordered alloy is a stack of pure planes, and the search tried only three of each face's four endings, so which parent compound's layer meets the contact, and a surplus of up to a plane, may come from that limit or from only a slight preference"]}, "run_times": ["structure search with the learned potential PET-MAD, 4 runs (161 to 258 atoms): 573 to 1,545 s each on 16 vCPUs (AMD EPYC, Intel Xeon).", "r²SCAN relaxation in our DFT code, 2 runs (194 to 258 atoms): 238 to 506 s each on 60 vCPUs (AMD EPYC, Intel Xeon).", "r²SCAN single point in our DFT code (258 atoms): 2,361 s on 60 vCPUs (Intel Xeon).", "r²SCAN single point in our DFT code, 3 runs (161 to 194 atoms): 275 to 798 s each on 60 vCPUs (AMD EPYC, Intel Xeon).", "r²SCAN relaxation in our DFT code, 2 runs (161 to 170 atoms): 338 to 355 s each on 16 vCPUs (AMD EPYC)."]}